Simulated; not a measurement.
{"material": "Pm-3m ErMg(100) on I4₁md NbAs(001)", "family": "joints between two conductors", "design": {"substrate": "NbAs", "film": "ErMg", "fit": 1}, "method": "One abrupt interface between two stoichiometric slabs in vacuum, at 0 K, with the film strained to the substrate. Indices are on the axes of each space group's standard setting. Each crystal was relaxed beforehand in r²SCAN+rVV10 in VASP. The learned potential PET-MAD ranked its faces and endings, and with D3 chose the arrangement, and but for magnetic metals and some other magnets set the film's thinning and inner displacements and each slab's far face, which DFT holds as they are. On earlier builds of our DFT code (PAW, 480 eV, dipole correction), r²SCAN+rVV10 first relaxed up to 6 Å on each side of the interface, and the same atoms of each slab alone, for up to three pairs of endings. The reported pair is the one that then had the highest work of separation less the cost of its two cuts, which is the potential's. The (001) of NbAs is cut with its metal outermost. Wherever its bare slab's outer plane isn't yet wholly of As, the method starts that slab again with its outer bilayer slid and turned over, so that each Nb lies over an atom of As in the next bilayer, and each As over one of Nb. The film is then joined to the substrate again. PET-MAD, with D3, tries 48 placings of the two relaxed slabs as rigid bodies, and r²SCAN+rVV10 relaxes the best. That cell ends 1.08 J/m² below the first, so it's reported, and its positions from the learned potential are that placing's. In the reported joined cell, NbAs's outer plane is wholly of As. The other bare slab is the search's own, and may not be its lowest.", "check_against_measurements": {"summary": "The works were compared with published values for 30 pairs. The 6 pairs of solid elements, whose values rest on estimated surface energies, were 0.27 J/m² off (root mean square), but the 24 of a metal on a carbide, nitride or boride, mostly measured as liquid drops and then raised by 28% (the median by which the solid metals' calculated surface energies exceed their liquids' measured surface tensions), were 1.3 J/m² too high on average, and their differences hardly beat predicting none (1.15 against 1.26 J/m²). The work functions of 41 faces, nearly all of elements, were 0.31 eV off, and 0.11 eV too low on average. Works between other compounds, and the distance, are unchecked. About a fifth of the library was added after this comparison: most of its magnets, ordered alloys and semimetals, every crystal of over 24 atoms, and those with Pr, Nd or a noble gas.", "properties": {"work of separation": {"bar": "missed, with an error in a change of 1.18 J/m², against a bar of 0.45 and 1.44 for predicting no change", "least_change_taken_as_resolved": "1.45 J/m²"}, "contact potential": {"bar": "missed, with an error in a change of 0.41 eV, against a bar of 0.30 and 0.82 for predicting no change", "least_change_taken_as_resolved": "0.45 eV"}}}, "warnings": ["Nothing tests how far the two crystals would react in time, or whether this interface could be grown. Other faces, endings or oxygen contents can give very different values."], "caution": "Some of these results are doubtful; see the notes after them.", "substrate": {"formula": "NbAs", "space_group": "I4_1md", "lattice_lengths_A": [3.454, 3.454, 11.718], "face": "(001)", "cells_in_the_ending": 1, "outer_planes_before_relaxing": "Nb, As at 1.0 Å, Nb at 2.9 Å", "on_the_relaxed_bare_face": "each element's outermost atom lies at a depth of 0.0 Å for As and 1.0 Å for Nb", "bare_work_function_eV": 4.43}, "film": {"formula": "ErMg", "space_group": "Pm-3m", "lattice_lengths_A": [3.749, 3.749, 3.749], "face": "(100)", "cells_in_the_ending": 1, "outer_planes_before_relaxing": "Er, Mg at 1.9 Å", "on_the_relaxed_bare_face": "each element's outermost atom lies at a depth of 0.0 Å for Er and 1.7 Å for Mg", "note": "The lattice lengths are the unstrained crystal's, and the bare levels the strained film's.", "bare_work_function_eV": 3.06}, "fit": "4 cells of ErMg(100) on 5 of NbAs(001), with [001] along [2-10], in 59.6 Å² and 72 atoms; the film is strained by +3.0% and +3.0% in the plane and −3.4% along its normal", "values": {"work_of_separation_J_per_m2": 2.51, "shortest_distance_across_A": 2.71, "contact_potential_eV": -1.37}, "standard_errors": {}, "definitions": {"work_of_separation_J_per_m2": "The energy to part the interface into two relaxed slabs, with the film still strained.", "shortest_distance_across_A": "The shortest distance between an atom of the substrate and one of the film.", "contact_potential_eV": "The film's work function less the substrate's, on the bare faces that join."}, "search": ["the learned potential PET-MAD, with D3's dispersion, relaxed 32 placings of 2 pairs of endings, and has a work of separation of 3.25 J/m² for the first joined cell, against its own bare slabs", "NbAs ends, before relaxing and in one cell of its face, in Nb, As at 1.0 Å, Nb at 2.9 Å", "ErMg ends, before relaxing and in one cell of its face, in Er, Mg at 1.9 Å", "the potential has no spin, and was given Y in place of Er"], "other_endings": ["ranked 0.54 J/m² behind, before the first pair was started again, was the pair with ErMg ending in Mg, Er at 1.9 Å", "only the first pair of endings was started again, so the others' values aren't given"], "bonding": "shortest distance across 2.71 Å (Er–As, the film's atom first); contacts within 1.17 times their covalent radii and 0.7 Å of both atoms' shortest: Er–As 20.1 per nm² at 2.71–3.18 Å, Er–Nb 6.7 per nm² at 3.15–3.17 Å", "structure": {"cell_A": [[3.454, 6.907, 0.0], [-6.907, 3.454, 0.0], [0.0, 0.0, 38.4]], "symbols": "As Nb As Nb As Nb As Nb As Nb As Nb As Nb As Nb As Nb As Nb As Nb As Nb As Nb As Nb As Nb As Nb As Nb As Nb As Nb As Nb Mg Er Mg Er Mg Er Mg Er Mg Er Mg Er Mg Er Mg Er Mg Er Mg Er Mg Er Mg Er Mg Er Mg Er Mg Er Mg Er", "substrate_atoms": 40, "positions_from_the_learned_potential_A": [[-1.73, 5.17, 6.78], [-3.45, 3.45, 7.7], [-3.45, 5.17, 9.7], [-1.73, 3.45, 10.67], [-3.45, 3.45, 12.6], [-1.73, 5.18, 13.55], [1.73, 5.17, 16.35], [-3.45, 3.45, 15.36], [-1.73, 8.63, 6.78], [-3.45, 6.9, 7.7], [-3.45, 8.63, 9.7], [-1.73, 6.9, 10.67], [-3.45, 6.9, 12.6], [-1.73, 8.63, 13.55], [-1.72, 5.17, 16.35], [-3.45, 10.36, 15.36], [-5.18, 5.17, 6.78], [-3.45, 10.35, 7.7], [0.0, 1.72, 9.7], [-5.18, 3.45, 10.67], [-3.45, 10.36, 12.6], [-5.18, 5.18, 13.55], [-1.72, 1.72, 16.36], [-3.45, 6.9, 15.36], [1.72, 5.17, 6.78], [0.0, 3.45, 7.7], [0.0, 5.17, 9.7], [-5.18, 6.9, 10.67], [0.0, 3.45, 12.6], [1.73, 5.18, 13.55], [-1.72, 8.63, 16.36], [0.0, 6.9, 15.36], [-1.73, 1.72, 6.78], [0.0, 6.9, 7.7], [0.0, 8.63, 9.7], [1.73, 6.9, 10.67], [0.0, 6.9, 12.6], [-1.73, 1.72, 13.55], [-5.18, 5.17, 16.36], [0.0, 3.45, 15.36], [-1.75, 3.53, 31.62], [-4.34, 2.66, 29.72], [-1.75, 3.53, 27.85], [-4.34, 2.67, 26.02], [-1.75, 3.53, 24.21], [-4.34, 2.67, 22.36], [-1.75, 3.53, 20.52], [-4.34, 2.67, 18.78], [-0.02, 6.98, 31.62], [-2.62, 6.12, 29.72], [-0.02, 6.98, 27.85], [-2.62, 6.12, 26.02], [-0.03, 6.98, 24.21], [-2.62, 6.12, 22.36], [-0.03, 6.98, 20.52], [-2.62, 6.12, 18.78], [-5.2, 5.25, 31.62], [-0.89, 0.94, 29.72], [-5.21, 5.26, 27.85], [-0.89, 0.94, 26.02], [-5.21, 5.26, 24.21], [-0.89, 0.94, 22.36], [-5.21, 5.26, 20.52], [-0.89, 0.94, 18.78], [-3.48, 8.71, 31.62], [0.84, 4.39, 29.72], [-3.48, 8.71, 27.85], [0.84, 4.39, 26.02], [-3.48, 8.71, 24.21], [0.84, 4.39, 22.36], [-3.48, 8.71, 20.52], [0.84, 4.39, 18.78]], "relaxed_positions_A": [[-1.73, 5.17, 6.78], [-3.45, 3.45, 7.7], [-3.45, 5.17, 9.7], [-1.73, 3.45, 10.67], [-3.45, 3.45, 12.61], [-1.72, 5.18, 13.57], [1.89, 5.26, 16.37], [-3.57, 3.52, 15.33], [-1.73, 8.63, 6.78], [-3.45, 6.9, 7.7], [-3.45, 8.63, 9.7], [-1.73, 6.9, 10.67], [-3.45, 6.92, 12.61], [-1.73, 8.63, 13.57], [-1.64, 5.04, 16.38], [-3.41, 10.5, 15.33], [-5.18, 5.17, 6.78], [-3.45, 10.35, 7.7], [0.0, 1.72, 9.7], [-5.18, 3.45, 10.67], [-3.46, 10.34, 12.61], [-5.18, 5.18, 13.53], [-1.83, 1.88, 16.37], [-3.5, 6.78, 15.32], [1.72, 5.17, 6.78], [0.0, 3.45, 7.7], [0.0, 5.17, 9.7], [-5.18, 6.9, 10.67], [-0.0, 3.46, 12.61], [1.73, 5.18, 13.57], [-1.88, 8.56, 16.35], [0.0, 6.91, 15.44], [-1.73, 1.72, 6.78], [0.0, 6.9, 7.7], [0.0, 8.63, 9.7], [1.73, 6.9, 10.67], [0.0, 6.91, 12.64], [-1.73, 1.73, 13.57], [-5.19, 5.19, 16.9], [0.11, 3.4, 15.34], [-1.74, 3.48, 31.3], [-4.33, 2.62, 29.4], [-1.74, 3.48, 27.53], [-4.33, 2.62, 25.7], [-1.74, 3.48, 23.89], [-4.36, 2.61, 22.09], [-1.75, 3.49, 20.46], [-3.88, 2.73, 18.38], [-0.01, 6.93, 31.3], [-2.61, 6.07, 29.4], [-0.01, 6.94, 27.53], [-2.6, 6.07, 25.7], [-0.01, 6.94, 23.89], [-2.59, 6.05, 22.09], [-0.01, 6.93, 20.27], [-2.74, 6.52, 18.37], [-5.19, 5.21, 31.3], [-0.88, 0.89, 29.4], [-5.19, 5.21, 27.53], [-0.88, 0.89, 25.7], [-5.2, 5.21, 23.89], [-0.89, 0.92, 22.09], [-5.19, 5.21, 20.28], [-0.73, 0.43, 18.38], [-3.47, 8.66, 31.3], [0.85, 4.35, 29.4], [-3.47, 8.66, 27.53], [0.85, 4.35, 25.7], [-3.47, 8.66, 23.89], [0.87, 4.36, 22.09], [-3.47, 8.66, 20.46], [0.41, 4.22, 18.39]], "largest_force_eV_per_A": 0.039}, "notes_on_the_results": {"warnings": ["The joined cell has rearranged, moving an atom of Nb in NbAs by 2.2 Å, and another search could end elsewhere.", "Alone, the slab of NbAs has rearranged, moving an atom of Nb by 2.1 Å, much as in the joined cell. Its bare levels are that slab's, and the work is measured against it.", "The 4f electrons of Er are held in the core, as for a trivalent atom. The earlier builds, which ran the first relaxations and any first HSE06 run, had pslibrary's PAW files with an added f projector that was set by agreement with VASP.", "The new slab is one more start, and not a search of the face's reconstructions, and the second joined cell is one more placing. A lower joined cell would have a higher work, and could have another line-up and dipole. The comparison with measurements had each search's own bare slabs and joined cell, so it doesn't test a work that is found this way.", "The pairs of endings were ranked before this one was started again, and another could come first if it were too. The standard errors don't allow for that, or for a tie between endings."]}, "run_times": ["structure search with the learned potential PET-MAD and D3 (72 atoms): 106 s on 16 vCPUs (AMD EPYC).", "r²SCAN+rVV10 relaxation of a slab in our DFT code, 3 runs (40 to 72 atoms): 87 to 150 s each on 16 vCPUs (AMD EPYC).", "r²SCAN+rVV10 single point of a slab in our DFT code, 4 runs (32 to 72 atoms): 16 to 111 s each on 16 vCPUs (AMD EPYC).", "r²SCAN+rVV10 relaxation of a slab in our DFT code (32 atoms): 46 s on 16 vCPUs (AMD EPYC).", "r²SCAN+rVV10 relaxation of a slab in our DFT code (32 atoms): 83 s on 16 vCPUs (AMD EPYC).", "r²SCAN+rVV10 single point of a slab in our DFT code (32 atoms): 76 s on 16 vCPUs (Intel Xeon).", "r²SCAN+rVV10 single point of a slab in our DFT code, 5 runs (32 to 72 atoms): 17 to 159 s each on 8 vCPUs (AMD EPYC, Intel Xeon).", "r²SCAN+rVV10 relaxation of a slab in our DFT code, 2 runs (40 to 72 atoms): 43 to 196 s each on 8 vCPUs (AMD EPYC, Intel Xeon).", "search of a film's placings with the learned potential PET-MAD and D3 (72 atoms): 37 s on 16 vCPUs (Intel Xeon)."]}